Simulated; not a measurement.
{"formula": "Tl3Cu3Ta2S8", "space_group": "C2", "property": "spin–orbit splittings at the band edges", "method": {"name": "r²SCAN with spin–orbit coupling", "program": "dft", "known_error": "In our tests on 11 semiconductors with no atom heavier than tellurium, r²SCAN's split-off energies were typically 5% under the measured ones (in Carrier and Wei, arXiv:cond-mat/0403409), while its gaps are usually too narrow, and its spin splittings have had only one test against measurement (Sakano et al., arXiv:1205.3005)."}, "notes": ["The bands, and so the gap, were made self-consistent with spin–orbit coupling, with no atom moved.", "Coordinates of k are in the reciprocal axes of the conventional cell.", "The remaining notes are on the crystal's structure and ground state.", "r²SCAN+rVV10 puts Cu's and Ag's filled d levels too high, so such a compound's gap is typically 0.6 to 1.1 eV too narrow, and can close.", "With spin–orbit coupling a gap in r²SCAN+rVV10 is usually too narrow, so it needn't be nearer the real one than the gap without."], "values": {"r²SCAN_gap_without_the_coupling_eV": 1.97, "r²SCAN_gap_with_the_coupling_eV": 1.76, "valence_top_at": "zone-boundary point k = (0.5, 0.5, 0)", "conduction_bottom_at": "near k = (0.08, 0, −0.04)", "valence_spin_splitting_meV": 0, "valence_spin_splitting_coefficient_α_eV_Å": "under 0.05", "conduction_spin_splitting_meV": 50, "conduction_spin_splitting_coefficient_α_eV_Å": 0.59}, "structure": {"cell": {"a": 19.234, "b": 5.514, "c": 7.237, "beta": 96.31}, "sites": [["Tl", "2a", 0, 0, 0], ["Tl", "4c", 0.1785, 0.5091, 0.2071], ["Cu", "2b", 0, 0.747, 0.5], ["Cu", "4c", 0.1263, 0.2452, 0.6808], ["Ta", "4c", 0.1317, 0.7449, 0.6911], ["S", "4c", 0.0383, 0.5094, 0.7564], ["S", "4c", 0.0945, 0.9798, 0.436], ["S", "4c", 0.1663, 1.0016, 0.9319], ["S", "4c", 0.2191, 0.4918, 0.6293]], "relaxed_in": "r²SCAN+rVV10", "starting_structure": "a calculated one from the Materials Project"}, "ground_state": {"method": "r²SCAN+rVV10", "program": "dft", "energy_above_hull_meV_per_atom": 0, "magnetic_order": "none"}, "notes_on_the_results": {"notes": ["Without the coupling, the conduction edge at Γ has three levels within 497 meV. With it, the second pair of levels there lies 256 meV higher than the first, and the third 615 meV higher. The closest fit to one threefold level has a split-off energy of 302 meV. That doesn't count as a value, since levels so far apart may be unrelated, and fit by chance.", "Without the coupling, the valence edge isn't a threefold level that lies clear of the other bands, so it gets no split-off energy.", "Spins at the valence edge: the band's two branches lie within 1 meV of each other. Near the zone-boundary point k = (0.5, 0.5, 0) they have no splitting that is linear in k, or one with a coefficient under 0.05 eV Å. The fit gives about 0.032, which is too small to be resolved here.", "Spins at the conduction edge: the band's two branches lie 50 meV apart. The edge lies 0.043 Å⁻¹ from Γ, where time reversal makes them meet, and 11 meV lower than the band there. Near Γ they part by 2αk, with a linear coefficient α of 0.59 eV Å roughly along [1 0 −2], 0.16 along [0 1 0], and 0.09 at right angles to both. The spins keep mostly to one axis, roughly along [0 0 1]. Their component along it makes up 99% of their squared length, with each direction of k weighted by its splitting squared. But the spin–orbit field that splits the branches keeps less to one axis than the spins do, since they follow it more fully along some axes than along others. The field's share, which is the largest α² over the sum of α² along α's three principal axes, is 91%, and counts as the overall share. Rashba's pattern makes up 38% of the spins' squared length, with the same weights."]}, "run_times": {"this_property": ["r²SCAN single point (16 atoms, 30 k-points): 19 s on 4 vCPUs (AMD EPYC).", "r²SCAN single point (16 atoms, 135 k-points): 12 s on 16 vCPUs (AMD EPYC).", "r²SCAN single point with band energies, 2 runs (16 atoms, 30 k-points): 11 s (bands at 27 k-points) and 27 s (bands at 79 k-points) on 16 vCPUs (AMD EPYC).", "r²SCAN+SOC single point with band energies (16 atoms, 30 k-points, with a search for the band edges over many further k-points): 95 s on 16 vCPUs (AMD EPYC).", "Together these used 40 vCPU-minutes."]}}